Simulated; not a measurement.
{"formula": "MgCu4In", "space_group": "F-43m", "property": "plasma frequency and Fermi velocity", "method": {"name": "r²SCAN", "program": "The DFT code and BoltzTraP2 26.3.1", "known_error": "In our tests on 28 metals, its plasma frequencies missed the measured ones by 13% in the median and were mostly too high, most of all in the magnets Fe and FeSn, at 1.7 and 2.6 times the measured."}, "notes": ["BoltzTraP2 interpolated the bands from 1330 irreducible k-points. The sums over the Fermi surface are at 300 K, without spin–orbit coupling. The plasma frequency is Drude's, unscreened. All electrons are taken to have one mean free path λ, which isn't calculated. Correlations that make electrons heavier are left out."], "structure": {"cell": {"a": 6.987}, "sites": [["Mg", "4a", 0, 0, 0], ["Cu", "16e", 0.6253, 0.6253, 0.6253], ["In", "4c", 0.25, 0.25, 0.25]], "relaxed_in": "r²SCAN", "starting_structure": "a calculated one from the Materials Project"}, "values": {"plasma_frequency_eV": 6.92, "rms_fermi_velocity_1e5_m_per_s": 7.74, "resistivity_times_mean_free_path_1e-16_ohm_m2": 8.56}, "ground_state": {"method": "r²SCAN", "program": "dft", "energy_above_hull_meV_per_atom": 0, "magnetic_order": "none"}, "run_times": {"this_property": ["r²SCAN single point with band energies, 7 runs (6 atoms, 8×8×8 k-mesh): from 11 s (bands at 45 k-points) to 56 s (bands at 320 k-points) on 4 vCPUs, summing to 3.8 min.", "r²SCAN single point with band energies, 2 runs (6 atoms, 8×8×8 k-mesh): 14 s (bands at 511 k-points) and 28 s (bands at 1,330 k-points) on 16 vCPUs (AMD EPYC).", "BoltzTraP2, band interpolation and Boltzmann transport, 5 runs (6 atoms, 4 bands): from 10 s (45 irreducible k-points) to 38 s (1,330 irreducible k-points) on 4 vCPUs (AMD EPYC), summing to 89 s.", "Together these used 32 vCPU-minutes."]}}